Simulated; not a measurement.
{"film": "amorphous In–Ga oxide (In:Ga = 1:1)", "defect": "none", "method": "Plane-wave PAW DFT in VASP 6.6.1, with the potentials In_d, Ga_d_GW, Zn, O and H, at 450 eV, in a periodic amorphous cell of about 72 metal atoms, made self-consistent at the one k-point (¼, ¼, ¼). Each run begins with a rough one in PBEsol, which in a charged cell gives a BRMIX warning, as it starts from neutral atoms. Every run is a single point at a structure that r²SCAN relaxed in our DFT code, in a cell that a learned potential had quenched. The O K edge is the absorption of X-rays by one O's 1s electron, in the dipole approximation, as the mean of three polarisations. The cell is made self-consistent, without spin, with a whole 1s electron or half of one taken from that O and from the cell, in the meta-GGA r²SCAN or LAK. With that density held, the empty levels are found at four special k-points. A line's energy is its level, plus the cost in total energy of the whole hole in the same functional, plus one constant for each method, which puts crystalline ZnO's highest peak at 537.6 eV, the median of seven published spectra, which span 1.1 eV. Lines are Gaussians, 1 eV wide at half height, and there are no vibrations or excitations of a second electron. Everything is for 528 to 548 eV. The edge is where the cross-section first reaches 0.25 Mb, the mean energy is weighted by it, and a peak is a maximum that stands out by 3% of the highest. An initial-state shift is the depth of r²SCAN's 1s level with no hole, less the mean in the perfect cell. The O were drawn at random. In, Ga and Zn count as bonded to O within 2.65, 2.35 and 2.5 Å, and to H within 2.45, 2.2 and 2.25, and H to O within 1.3.", "film's_making": "The film is modelled by 8 cubic, periodic and stoichiometric cells of 180 atoms, with no surface and no hydrogen of their own. A learned potential cooled each from a melt, at 10 K/ps from 1,900 to 700 K, at no pressure. r²SCAN relaxed the cells to zero pressure, though a cube keeps a shear stress of about 1 GPa, and aged them: it put a vacancy (neutral, and +2) or a proton at each O, or a hydride beside each metal atom, relaxed, undid that and relaxed again, and kept any form that was over 0.04 eV lower with no O–O or metal–metal bond. A wider search can still find lower ones. A sputtered or ALD film isn't made so, and its structure may differ.", "known_errors": "At three sites in r²SCAN with a whole hole, a 3×3×3 mesh in place of the four k-points changed the cross-section by 1% on average, and moved the edge and peaks by at most 0.1 eV, though a faint peak can come or go. No larger cell was tried, and no second code has repeated a spectrum.", "lab_check": "Six measured peaks of crystalline β-Ga₂O₃, In₂O₃ and Mg(OH)₂ were compared with our nearest ones. On the scale that we had fixed beforehand, from the highest peaks of ZnO and MgO, r²SCAN's with a whole hole were 1.0 eV off on average, or 30% of the peaks' spacing, which misses our bar of 15%. That matched different peaks of MgO, so after seeing the spectra we set the scale here on ZnO alone. On it the miss is 0.5 eV (15%) with a whole hole in either functional, which is no fresh test. Half a hole does as well on the oxides, but gives no separate first peak in the hydroxide. The heights weren't checked, and we found no measured spectrum of a film like these or of a defect.", "series": "O K edges: perfect cells of amorphous In–Ga oxide (In:Ga = 1:1)", "cell": {"name": "cell 6", "atoms": "In36 Ga36 O108", "side_Å": 13.23, "film's_density_g/cm³": 6.02}, "atoms": [{"O": "atom 159", "neighbours_(and_how_many_O_each_metal_has)": "In at 2.02 Å (5 O), In at 2.08 Å (6 O), In at 2.09 Å (5 O)", "initial-state_shift_in_r²SCAN_eV": 0.18, "cross-section_in_Mb_at_every_0.5_eV_from_528_eV": {"r²SCAN, whole hole": "0.00 0.00 0.00 0.00 0.01 0.04 0.11 0.23 0.47 0.79 1.13 1.13 0.84 0.60 0.56 0.63 0.64 0.57 0.59 0.76 0.80 0.67 0.57 0.55 0.50 0.44 0.41 0.39 0.37 0.36 0.33 0.27 0.27 0.30 0.33 0.37 0.40 0.43 0.42 0.41 0.39"}, "peaks_in_eV_(and_Mb)": {"r²SCAN, whole hole": "533.2 (1.19), 535.8 (0.64), 537.8 (0.81), 546.6 (0.43)", "r²SCAN, half a hole": "533.5 (1.16), 537.8 (0.98)", "LAK, whole hole": "533.2 (1.14), 535.5 (0.63), 537.9 (0.81)"}, "edge_eV": {"r²SCAN, whole hole": 531.55, "r²SCAN, half a hole": 531.44, "LAK, whole hole": 531.53}, "mean_energy_eV": {"r²SCAN, whole hole": 538.31, "r²SCAN, half a hole": 538.43, "LAK, whole hole": 538.28}}, {"O": "atom 149", "neighbours_(and_how_many_O_each_metal_has)": "Ga at 1.82 Å (4 O), Ga at 1.86 Å (5 O), In at 2.09 Å (5 O)", "initial-state_shift_in_r²SCAN_eV": 0.23, "cross-section_in_Mb_at_every_0.5_eV_from_528_eV": {"r²SCAN, whole hole": "0.00 0.00 0.00 0.00 0.00 0.00 0.00 0.02 0.06 0.15 0.28 0.45 0.53 0.56 0.70 1.01 1.27 1.37 1.44 1.31 1.09 1.09 0.93 0.67 0.54 0.45 0.37 0.30 0.27 0.24 0.23 0.23 0.27 0.31 0.30 0.29 0.28 0.27 0.26 0.25 0.26"}, "peaks_in_eV_(and_Mb)": {"r²SCAN, whole hole": "537.0 (1.44), 544.6 (0.31)", "r²SCAN, half a hole": "537.2 (1.49), 538.6 (1.69), 544.2 (0.38)", "LAK, whole hole": "536.2 (1.36), 538.5 (1.05), 544.6 (0.30)"}, "edge_eV": {"r²SCAN, whole hole": 532.89, "r²SCAN, half a hole": 532.81, "LAK, whole hole": 532.88}, "mean_energy_eV": {"r²SCAN, whole hole": 538.55, "r²SCAN, half a hole": 539.05, "LAK, whole hole": 538.51}}, {"O": "atom 130", "neighbours_(and_how_many_O_each_metal_has)": "Ga at 1.84 Å (4 O), In at 2.07 Å (5 O), In at 2.24 Å (6 O)", "initial-state_shift_in_r²SCAN_eV": 0.05, "cross-section_in_Mb_at_every_0.5_eV_from_528_eV": {"r²SCAN, whole hole": "0.00 0.00 0.00 0.00 0.00 0.01 0.04 0.14 0.31 0.47 0.70 0.99 1.02 0.84 0.73 0.80 0.97 1.00 0.78 0.59 0.65 0.83 0.82 0.61 0.47 0.44 0.44 0.40 0.36 0.37 0.39 0.36 0.30 0.25 0.24 0.27 0.31 0.33 0.33 0.35 0.37"}, "peaks_in_eV_(and_Mb)": {"r²SCAN, whole hole": "533.8 (1.05), 536.3 (1.02), 538.7 (0.86), 542.9 (0.40)", "r²SCAN, half a hole": "533.9 (0.91), 536.3 (1.12), 538.6 (1.19)", "LAK, whole hole": "533.8 (1.04), 536.2 (0.94), 538.7 (0.85), 542.9 (0.39)"}, "edge_eV": {"r²SCAN, whole hole": 531.84, "r²SCAN, half a hole": 531.84, "LAK, whole hole": 531.79}, "mean_energy_eV": {"r²SCAN, whole hole": 538.3, "r²SCAN, half a hole": 538.62, "LAK, whole hole": 538.27}}, {"O": "atom 170", "neighbours_(and_how_many_O_each_metal_has)": "Ga at 1.84 Å (4 O), Ga at 1.85 Å (4 O), In at 2.20 Å (6 O)", "initial-state_shift_in_r²SCAN_eV": -0.43, "cross-section_in_Mb_at_every_0.5_eV_from_528_eV": {"r²SCAN, whole hole": "0.00 0.00 0.00 0.00 0.00 0.01 0.03 0.08 0.16 0.26 0.38 0.57 0.85 0.99 0.83 0.70 0.75 0.91 0.94 0.90 0.97 1.04 0.96 0.76 0.63 0.60 0.54 0.42 0.35 0.34 0.37 0.38 0.36 0.36 0.35 0.32 0.31 0.29 0.29 0.30 0.30"}, "peaks_in_eV_(and_Mb)": {"r²SCAN, whole hole": "534.4 (1.00), 536.8 (0.95), 538.5 (1.04), 543.3 (0.38)", "r²SCAN, half a hole": "534.5 (0.87), 538.9 (1.25)", "LAK, whole hole": "534.4 (0.98), 538.5 (0.98), 543.3 (0.38)"}, "edge_eV": {"r²SCAN, whole hole": 532.47, "r²SCAN, half a hole": 532.72, "LAK, whole hole": 532.44}, "mean_energy_eV": {"r²SCAN, whole hole": 538.74, "r²SCAN, half a hole": 539.21, "LAK, whole hole": 538.7}}, {"O": "atom 144", "neighbours_(and_how_many_O_each_metal_has)": "Ga at 1.83 Å (4 O), Ga at 1.86 Å (5 O), In at 2.16 Å (6 O)", "initial-state_shift_in_r²SCAN_eV": 0.21, "cross-section_in_Mb_at_every_0.5_eV_from_528_eV": {"r²SCAN, whole hole": "0.00 0.00 0.00 0.00 0.00 0.00 0.01 0.03 0.08 0.18 0.32 0.56 0.86 1.06 1.08 0.98 0.93 0.98 0.99 0.93 0.86 0.80 0.66 0.59 0.63 0.61 0.51 0.46 0.42 0.37 0.33 0.30 0.28 0.29 0.28 0.28 0.28 0.27 0.28 0.30 0.33"}, "peaks_in_eV_(and_Mb)": {"r²SCAN, whole hole": "534.8 (1.09), 536.8 (1.00), 540.1 (0.64)", "r²SCAN, half a hole": "534.9 (0.91), 536.7 (1.16)", "LAK, whole hole": "534.7 (1.06), 536.6 (0.98)"}, "edge_eV": {"r²SCAN, whole hole": 532.77, "r²SCAN, half a hole": 532.86, "LAK, whole hole": 532.78}, "mean_energy_eV": {"r²SCAN, whole hole": 538.58, "r²SCAN, half a hole": 538.99, "LAK, whole hole": 538.56}}, {"O": "atom 167", "neighbours_(and_how_many_O_each_metal_has)": "Ga at 1.83 Å (4 O), Ga at 1.90 Å (4 O), In at 2.13 Å (6 O)", "initial-state_shift_in_r²SCAN_eV": 0.05, "cross-section_in_Mb_at_every_0.5_eV_from_528_eV": {"r²SCAN, whole hole": "0.00 0.00 0.00 0.00 0.00 0.00 0.01 0.06 0.18 0.38 0.53 0.58 0.62 0.71 0.77 0.86 1.03 1.03 0.93 0.94 0.94 0.99 0.93 0.70 0.53 0.46 0.44 0.41 0.40 0.43 0.45 0.46 0.43 0.35 0.28 0.29 0.29 0.28 0.28 0.29 0.31"}, "peaks_in_eV_(and_Mb)": {"r²SCAN, whole hole": "536.2 (1.06), 538.6 (0.99), 543.5 (0.46)", "r²SCAN, half a hole": "538.7 (1.30), 543.3 (0.59)", "LAK, whole hole": "536.2 (1.05), 538.6 (0.96), 543.4 (0.46)"}, "edge_eV": {"r²SCAN, whole hole": 532.17, "r²SCAN, half a hole": 532.02, "LAK, whole hole": 532.12}, "mean_energy_eV": {"r²SCAN, whole hole": 538.71, "r²SCAN, half a hole": 539.13, "LAK, whole hole": 538.7}}, {"O": "atom 168", "neighbours_(and_how_many_O_each_metal_has)": "In at 2.15 Å (5 O), In at 2.15 Å (6 O), In at 2.15 Å (5 O)", "initial-state_shift_in_r²SCAN_eV": -0.03, "cross-section_in_Mb_at_every_0.5_eV_from_528_eV": {"r²SCAN, whole hole": "0.00 0.00 0.00 0.00 0.00 0.02 0.06 0.19 0.46 0.86 1.17 1.19 0.96 0.67 0.56 0.66 0.80 0.82 0.71 0.62 0.65 0.66 0.60 0.53 0.47 0.45 0.42 0.35 0.31 0.33 0.32 0.28 0.27 0.26 0.25 0.25 0.27 0.28 0.29 0.31 0.35"}, "peaks_in_eV_(and_Mb)": {"r²SCAN, whole hole": "533.3 (1.22), 536.3 (0.83), 538.3 (0.66)", "r²SCAN, half a hole": "533.4 (1.30), 536.3 (1.06), 538.5 (0.81)", "LAK, whole hole": "533.3 (1.22), 536.2 (0.78), 538.3 (0.63)"}, "edge_eV": {"r²SCAN, whole hole": 531.65, "r²SCAN, half a hole": 531.5, "LAK, whole hole": 531.62}, "mean_energy_eV": {"r²SCAN, whole hole": 537.84, "r²SCAN, half a hole": 537.99, "LAK, whole hole": 537.81}}, {"O": "atom 146", "neighbours_(and_how_many_O_each_metal_has)": "Ga at 2.00 Å (6 O), Ga at 2.01 Å (5 O), In at 2.09 Å (4 O), In at 2.36 Å (6 O)", "initial-state_shift_in_r²SCAN_eV": 0.1, "cross-section_in_Mb_at_every_0.5_eV_from_528_eV": {"r²SCAN, whole hole": "0.00 0.00 0.00 0.00 0.00 0.01 0.06 0.16 0.31 0.43 0.50 0.62 0.87 1.00 0.84 0.69 0.66 0.82 0.97 0.97 0.99 0.97 0.82 0.65 0.57 0.52 0.48 0.49 0.50 0.45 0.39 0.35 0.29 0.24 0.22 0.21 0.21 0.22 0.25 0.28 0.33"}, "peaks_in_eV_(and_Mb)": {"r²SCAN, whole hole": "534.4 (1.00), 538.2 (1.00)", "r²SCAN, half a hole": "534.7 (0.92), 538.3 (1.34), 541.9 (0.67)", "LAK, whole hole": "534.4 (0.98), 537.1 (0.95), 541.9 (0.48)"}, "edge_eV": {"r²SCAN, whole hole": 531.8, "r²SCAN, half a hole": 531.7, "LAK, whole hole": 531.77}, "mean_energy_eV": {"r²SCAN, whole hole": 538.34, "r²SCAN, half a hole": 538.65, "LAK, whole hole": 538.34}}], "mean_spectrum_of_those_atoms": {"cross-section_in_Mb_at_every_0.5_eV_from_528_eV": {"r²SCAN, whole hole": "0.00 0.00 0.00 0.00 0.00 0.01 0.04 0.11 0.26 0.44 0.63 0.76 0.82 0.80 0.76 0.79 0.88 0.94 0.92 0.88 0.87 0.88 0.78 0.63 0.54 0.50 0.45 0.40 0.37 0.36 0.35 0.33 0.31 0.30 0.28 0.28 0.29 0.30 0.30 0.31 0.33", "r²SCAN, half a hole": "0.00 0.00 0.00 0.00 0.01 0.03 0.07 0.15 0.27 0.41 0.57 0.69 0.74 0.76 0.76 0.79 0.89 0.99 1.00 1.01 1.09 1.16 1.08 0.90 0.78 0.69 0.60 0.53 0.50 0.49 0.45 0.41 0.39 0.36 0.34 0.34 0.33 0.33 0.34 0.35 0.36", "LAK, whole hole": "0.00 0.00 0.00 0.00 0.00 0.01 0.05 0.12 0.27 0.44 0.62 0.75 0.81 0.79 0.76 0.80 0.88 0.90 0.87 0.83 0.83 0.85 0.76 0.61 0.52 0.48 0.44 0.39 0.36 0.36 0.35 0.33 0.30 0.29 0.28 0.28 0.28 0.29 0.29 0.31 0.32"}, "peaks_in_eV_(and_Mb)": {"r²SCAN, whole hole": "534.1 (0.82), 536.6 (0.94)", "r²SCAN, half a hole": "538.5 (1.16)", "LAK, whole hole": "534.1 (0.81), 536.4 (0.90)"}, "edge_eV": {"r²SCAN, whole hole": 531.98, "r²SCAN, half a hole": 531.93, "LAK, whole hole": 531.95}, "mean_energy_eV": {"r²SCAN, whole hole": 538.42, "r²SCAN, half a hole": 538.76, "LAK, whole hole": 538.4}}, "run_times": ["r²SCAN ground state, with core levels and field gradients, in VASP (180 atoms): 664 s on 16 vCPUs (AMD EPYC).", "r²SCAN single point with a core hole, and its absorption at that density, in VASP, 8 runs (180 atoms): 1,608 to 3,711 s each on 16 vCPUs (AMD EPYC, Intel Xeon).", "r²SCAN single point with half a core hole, and its absorption at that density, in VASP, 8 runs (180 atoms): 1,882 to 3,139 s each on 16 vCPUs (AMD EPYC).", "LAK single point with a core hole, and its absorption at that density, in VASP, 8 runs (180 atoms): 1,664 to 3,766 s each on 16 vCPUs (AMD EPYC, Intel Xeon).", "LAK ground state, with core levels and field gradients, in VASP (180 atoms): 1,495 s on 16 vCPUs (AMD EPYC)."]}